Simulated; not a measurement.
{"material": "amorphous Zr₉₂Hf₈ oxide", "family": "amorphous high-κ oxides", "design": {"base": "Zr", "second": "Hf", "second_percent": 8, "third": null, "third_percent": 0, "fourth": null, "fourth_percent": 0, "nitrogen": 0}, "nominal_atomic_percent": {"Hf": 2.67, "O": 66.67, "Zr": 30.67}, "method": "One cell of this glass, which learned potentials quenched from the melt and DFT then relaxed. One cell's values scatter about the glass's. Springs kept the hot anions from pairing. So fast a quench leaves more disorder than a real glass has, and the composition may really crystallise or unmix. VASP then calculated the cells in r²SCAN+rVV10 at one k-point, without spin. A cell counts as relaxed if no force is over 0.15 eV/Å. A learned potential proposes how the ions follow a strain or a field, and directions in which it slides are pinned. That can leave one cell's modulus a fifth too high. The moduli are Voigt's averages, an upper bound. Neighbours are counted within 1.32 times the cation's usual distance to its three nearest anions, and their means are over the cations. The mean bond length averages each kind of bond's median. The formation energy is from the elements' crystals and molecules, whose runs had their own cutoff and k-meshes, with no correction. The electrons' responses are plain r²SCAN's. The spectrum is of independent electrons on a finer mesh, with the empty bands raised by HSE06's shift. Tauc's line is fitted where α is 30,000 to 200,000 per cm, and no gap is given where it ends well below the cells' lowest transitions. The index is at 633 nm, from ε∞ in a finite field, with that spectrum's dispersion.", "check_against_measurements": {"summary": "Against measurements on dense films and bulk glasses of oxides and oxynitrides, this method's mean error, and its root-mean-square error in a change, were: density 1% low and 5% (45 cases); Young's modulus 18% low and 21% (29 cases); index 1% high and 3% (34 cases); dielectric constant κ 3% low and 37% (76 cases); Tauc gap 13% low and 23% (31 cases, and 1 with no value). Over amorphous materials of all sorts, they were 1% high and 2% for 50 bond lengths, and 1% high and 13% for 53 coordination numbers. No formation energy or thermal conductivity was compared.", "properties": {"density": {"bar": "met", "least_change_taken_as_resolved": "12%"}, "Young's modulus": {"bar": "missed, with an error in a change of 21% (23% among films), against a bar of 11% and 64% for predicting no change", "least_change_taken_as_resolved": "26%"}, "refractive index": {"bar": "missed, with an error in a change of 4.1% among films, against a bar of 3.5% and 19% for predicting no change", "least_change_taken_as_resolved": "7%"}, "dielectric constant κ": {"bar": "missed, with an error in a change of 37% (45% among films), against a bar of 15% and 90% for predicting no change", "least_change_taken_as_resolved": "57%"}, "Tauc gap": {"bar": "missed, with an error in a change of 23%, against a bar of 9% and 39% for predicting no change", "least_change_taken_as_resolved": "26%"}, "mean bond length": {"bar": "missed, with an error in a change of 2.7% among films, against a bar of 2% and 22% for predicting no change", "least_change_taken_as_resolved": "4%"}, "mean coordination number": {"bar": "missed, with an error in a change of 13% (15% among films), against a bar of 10% and 69% for predicting no change", "least_change_taken_as_resolved": "17%"}}}, "known_limit": "In the comparison with measurements, five of nine films with much La or Zr had a calculated κ of 1.6 to 1.8 times the measured one, though two of LaLuO₃ had a third too little. So a rise in κ that comes from adding either may not be real.", "atoms_in_the_cell": {"Hf": 3, "O": 68, "Zr": 31}, "density_g_per_cm3": 6.199, "mean_coordination": 6.941, "mean_bond_length_angstrom": 2.155, "formation_energy_ev_per_atom": -3.678, "static_dielectric_constant": 28.135, "refractive_index": 2.25, "tauc_gap_ev": 5.006, "electronic_dielectric_constant": 4.883, "hse06_gap_between_levels_at_gamma_ev": 5.048, "failures": ["It gave no elastic constants. They came out unstable, which this method's noise can cause."], "structure_from_the_learned_potential": {"cubic_cell_side_angstrom": 10.638, "positions_angstrom": {"Hf": [[5.514, 10.121, 4.972], [1.948, 4.306, 6.739], [1.423, 6.497, 4.178]], "O": [[4.59, 0.845, 3.734], [0.916, 8.05, 0.363], [1.108, 8.475, 8.5], [2.912, 5.656, 5.555], [5.368, 5.205, 4.829], [1.866, 4.586, 3.359], [3.984, 8.999, 5.723], [4.314, 9.459, 8.628], [5.913, 6.823, 0.158], [8.739, 3.674, 4.575], [1.26, 10.622, 0.74], [0.917, 8.067, 2.971], [3.447, 3.276, 7.609], [1.403, 0.077, 5.943], [6.576, 3.427, 10.264], [9.129, 8.938, 0.198], [1.657, 10.514, 3.361], [1.344, 2.802, 5.511], [3.427, 5.142, 1.474], [4.09, 9.518, 2.31], [1.036, 5.446, 0.197], [6.689, 8.78, 8.854], [6.483, 2.746, 4.678], [7.047, 8.91, 6.007], [9.75, 9.964, 2.921], [1.403, 8.038, 5.744], [3.753, 3.101, 4.873], [5.263, 1.65, 8.549], [6.524, 1.06, 0.951], [7.727, 6.099, 4.938], [6.446, 9.138, 0.805], [7.197, 10.169, 3.698], [3.98, 0.545, 0.038], [6.501, 3.765, 7.227], [8.282, 7.754, 2.294], [3.388, 6.905, 3.464], [10.372, 5.768, 3.037], [3.849, 3.031, 0.27], [3.997, 5.699, 9.58], [0.463, 3.252, 7.777], [9.341, 10.546, 5.789], [9.302, 5.46, 7.674], [7.946, 4.338, 1.909], [9.015, 3.091, 9.711], [9.643, 7.944, 5.283], [5.71, 6.765, 6.872], [2.577, 2.119, 2.458], [8.776, 2.152, 6.902], [9.409, 0.792, 0.617], [9.245, 6.139, 10.516], [1.95, 0.537, 8.454], [1.191, 5.724, 8.188], [3.26, 7.406, 7.798], [5.308, 3.389, 2.363], [8.363, 1.597, 2.688], [5.72, 8.049, 3.979], [6.597, 0.778, 6.181], [7.504, 0.506, 8.961], [3.917, 0.776, 6.164], [3.457, 7.88, 0.467], [1.425, 3.0, 10.029], [5.679, 5.802, 2.382], [0.031, 3.112, 1.956], [9.964, 0.081, 8.31], [6.999, 6.147, 8.795], [9.09, 8.14, 8.081], [0.386, 5.366, 5.585], [10.397, 1.638, 4.217]], "Zr": [[1.984, 3.759, 1.17], [0.092, 1.058, 2.208], [5.691, 10.495, 9.758], [0.089, 9.805, 9.915], [5.087, 2.463, 6.274], [8.069, 2.676, 0.935], [4.561, 1.524, 1.782], [5.085, 7.311, 8.707], [3.95, 4.7, 3.473], [10.632, 3.762, 4.027], [0.231, 9.559, 4.654], [2.248, 9.132, 1.744], [7.011, 4.499, 3.681], [2.207, 6.858, 9.734], [8.0, 10.206, 1.75], [7.397, 5.534, 6.946], [3.19, 1.982, 9.237], [4.387, 7.047, 5.402], [8.19, 1.573, 4.8], [5.216, 4.777, 0.498], [7.836, 8.009, 4.304], [2.66, 1.332, 4.574], [0.077, 1.417, 6.994], [10.092, 7.002, 1.521], [2.705, 9.465, 7.34], [5.105, 7.788, 1.884], [10.535, 7.094, 7.072], [8.127, 9.842, 7.437], [7.762, 7.518, 10.128], [7.385, 2.467, 8.523], [10.467, 4.463, 9.342]]}}, "structure_relaxed_by_dft": {"cubic_cell_side_angstrom": 10.604, "positions_angstrom": {"Hf": [[5.534, 9.981, 4.743], [1.957, 4.285, 6.74], [1.401, 6.514, 4.158]], "O": [[4.535, 0.94, 3.873], [0.978, 8.136, 0.327], [1.154, 8.418, 8.425], [2.88, 5.602, 5.494], [5.348, 5.202, 4.866], [1.832, 4.599, 3.338], [3.977, 9.033, 5.618], [4.236, 9.376, 8.658], [5.902, 6.769, 0.18], [8.698, 3.62, 4.576], [1.317, 0.059, 0.771], [0.975, 8.058, 2.898], [3.407, 3.284, 7.676], [1.32, 0.075, 5.966], [6.527, 3.398, 10.261], [9.141, 8.931, 0.091], [1.696, 10.477, 3.382], [1.278, 2.822, 5.515], [3.434, 5.134, 1.499], [4.204, 9.564, 2.42], [1.053, 5.517, 0.242], [6.66, 8.745, 8.795], [6.449, 2.704, 4.675], [7.08, 8.853, 5.873], [9.756, 9.903, 2.848], [1.447, 8.039, 5.701], [3.683, 3.132, 4.958], [5.206, 1.617, 8.559], [6.495, 1.055, 0.975], [7.748, 6.033, 4.905], [6.436, 9.097, 0.761], [7.205, 10.12, 3.573], [3.94, 0.493, 0.112], [6.431, 3.732, 7.206], [8.258, 7.713, 2.169], [3.4, 6.902, 3.488], [10.32, 5.801, 3.024], [3.825, 2.992, 0.304], [3.96, 5.722, 9.552], [0.433, 3.248, 7.763], [9.262, 10.485, 5.706], [9.294, 5.411, 7.655], [7.906, 4.319, 1.916], [8.962, 3.11, 9.671], [9.691, 7.868, 5.166], [5.808, 6.818, 6.817], [2.541, 2.136, 2.495], [8.675, 2.089, 6.878], [9.43, 0.815, 0.565], [9.25, 6.132, 10.441], [1.816, 0.498, 8.554], [1.228, 5.712, 8.183], [3.357, 7.347, 7.56], [5.274, 3.368, 2.403], [8.397, 1.567, 2.658], [5.746, 7.963, 3.959], [6.482, 0.676, 6.1], [7.437, 0.502, 8.934], [3.678, 0.834, 6.35], [3.479, 7.862, 0.564], [1.403, 3.046, 10.018], [5.674, 5.764, 2.407], [10.604, 3.141, 1.947], [9.861, 0.036, 8.243], [6.975, 6.092, 8.786], [9.023, 8.066, 7.902], [0.38, 5.371, 5.58], [10.401, 1.605, 4.197]], "Zr": [[1.975, 3.773, 1.201], [0.113, 1.083, 2.196], [5.65, 10.431, 9.758], [0.201, 9.871, 9.838], [5.043, 2.364, 6.263], [8.066, 2.667, 0.939], [4.539, 1.498, 1.841], [5.105, 7.264, 8.649], [3.916, 4.703, 3.522], [10.576, 3.782, 4.023], [0.221, 9.546, 4.611], [2.328, 9.179, 1.757], [6.96, 4.459, 3.693], [2.212, 6.862, 9.713], [8.035, 10.155, 1.655], [7.393, 5.49, 6.928], [3.14, 1.956, 9.239], [4.326, 7.022, 5.483], [8.141, 1.524, 4.76], [5.208, 4.749, 0.531], [7.869, 7.912, 4.229], [2.574, 1.352, 4.636], [0.017, 1.425, 6.994], [10.138, 7.017, 1.467], [2.719, 9.459, 7.247], [5.117, 7.735, 1.906], [10.534, 7.069, 7.026], [8.041, 9.804, 7.377], [7.741, 7.493, 10.121], [7.302, 2.465, 8.532], [10.414, 4.477, 9.322]]}}, "run_times": ["melt and quench on the learned potential PET-MAD-S 1.6 (with VASP's single points, to correct its pressure), 6 runs (99 to 102 atoms): 4,751 to 11,082 s each on 4 vCPUs (AMD EPYC).", "r²SCAN+rVV10 relaxation in VASP, 6 runs (99 to 102 atoms): 320 to 916 s each on 16 vCPUs (AMD EPYC).", "r²SCAN response to a field in VASP, 4 runs (99 to 102 atoms): 1,054 to 2,153 s each on 16 vCPUs (AMD EPYC, Intel Xeon).", "r²SCAN+rVV10 force constants in VASP, 4 runs (99 to 102 atoms): 506 to 771 s each on 16 vCPUs (AMD EPYC).", "r²SCAN+rVV10 elastic constants in VASP, with no result: 1,333 s on 16 vCPUs (Intel Xeon).", "HSE06 levels in VASP, 4 runs (99 to 102 atoms): 267 to 360 s each on 16 vCPUs (AMD EPYC, Intel Xeon).", "r²SCAN optical spectrum in VASP, 4 runs (99 to 102 atoms): 689 to 973 s each on 16 vCPUs (AMD EPYC, Intel Xeon).", "r²SCAN+rVV10 elastic constants in VASP, 5 runs (99 to 102 atoms): 815 to 4,651 s each on 16 vCPUs (AMD EPYC)."]}